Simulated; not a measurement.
{"formula": "Ca2Ni3RuP4", "space_group": "P-4m2", "property": "Bader charges", "method": {"name": "r²SCAN, with Bader's analysis of the density", "program": "our DFT code", "known_error": "In our tests on over 100 crystals, our DFT code's and VASP's mean charges of an element differed by 0.01 e in the median, and by about 0.3 e at most, in perchlorates, where our DFT code's match a calculation with all the electrons."}, "notes": ["Sites are numbered by element in the order of the structure's list, and are given only where an element's atoms differ by 0.05 e or more.", "A Bader charge is not an oxidation state: in a salt it's usually smaller, and in an alloy it also counts how the atoms share the space.", "Our own script averages the atoms' charges, and gives any maximum of the density on a bond between two like atoms of a non-metal or metalloid to those atoms.", "Electrons between the atoms, as in an electride, count as an atom's unless the density has a maximum there."], "caution": "The crystal's structure or ground state is in some doubt; see the notes after the results.", "values": {"mean_charges_e": {"Ca": 1.38, "Ni": -0.05, "Ru": -0.18, "P": -0.61}, "charges_of_unlike_sites_e": {"Ni1": 0.08, "Ni2": -0.11, "P1": -0.5, "P2": -0.51, "P3": -0.72}, "mean_basin_volumes_Å3": {"Ca": 12.0, "Ni": 12.3, "Ru": 17.1, "P": 17.1}}, "structure": {"cell": {"a": 3.959, "c": 9.334}, "sites": [["Ca", "2g", 0, 0.5, 0.2621], ["Ni", "1a", 0, 0, 0], ["Ni", "2g", 0, 0.5, 0.6164], ["Ru", "1b", 0.5, 0.5, 0], ["P", "1c", 0.5, 0.5, 0.5], ["P", "1d", 0, 0, 0.5], ["P", "2g", 0, 0.5, 0.8627]], "relaxed_in": "r²SCAN", "starting_structure": "a calculated one from the Alexandria database"}, "ground_state": {"method": "r²SCAN", "program": "our DFT code", "energy_above_hull_meV_per_atom": 73, "magnetic_order": "antiferromagnetic", "kind_of_order_is_decided_in_this_method": false}, "notes_on_the_results": {"notes": ["The remaining notes are on the crystal's structure and ground state.", "The magnetic order is undecided, since the lowest states are too close to rank with confidence. DFT often gives a metal weak moments that the real one lacks, so this one's may not be real."]}, "run_times": {"this_property": ["Our DFT code, r²SCAN single point with Bader charges (20 atoms, 324 k-points, spin-polarised): 46 s on 16 vCPUs (AMD EPYC)."]}}